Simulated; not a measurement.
{"property": "adsorption energy", "adsorbate": "ZnEt2", "adsorbate_name": "diethylzinc", "adsorbate_formula": "C4H10Zn", "surface": "bare Ru(0001)", "series": ["Adsorption of ZnEt2 on the close-packed faces of bare metals, changing the metal", "Adsorption of ZnEt2 on the metals, nitrides and oxides that meet in selective deposition, changing the surface", "Adsorption of ZnEt2 on Ru(0001), changing how the surface is ended"], "definition": "The energy of the slab with one adsorbate, less those of the relaxed clean slab and the free adsorbate, so that a negative one means binding. It has no zero-point, thermal or spin–orbit term.", "method": "Plane-wave PAW DFT, with a dipole correction and Gaussian smearing of 0.2 eV, extrapolated to none. r²SCAN+rVV10 relaxed the slabs at a cutoff of 570 eV with a shifted 2×2 mesh, and their energies are single points with a shifted 3×3 mesh. rev-vdW-DF2 and vdW-DF2 each relaxed the lowest structure and its references again, with no search of its own (so a looser form may be lower in it) and with the slab scaled to its own lattice, at 510 eV (570 for vdW-DF2). The free adsorbate is in a box, at Γ with 0.01 eV of smearing, relaxed from a conformer that the learned potential OrbMol chose. The DFT code's cutoffs are the middle of a smooth edge, and its single points have its search for lower electronic states. The slab's runs have no spin.", "slab": "The slab was cut from the bulk crystal, with 4 atomic layers. The lowest 2 are held at the bulk's places. Its pattern was then repeated in a wider cell. Its cell has 100 Ru, and one adsorbate on one side, which is 0.63 per nm².", "search": "The learned potential PET-MAD with D3 and another learned potential proposed poses from 240 starts and 48 further moves. DFT took a few steps in 14 trials, and went on to relax 8. The search was for the whole molecule, and didn't look for its reactions, whose products may lie much lower. Starts were put in contact, so a barrier may lie between the gas and a structure here.", "known_errors": "Against 21 measured energies of atoms, CH₃, CO and NO on late transition metals, most at a higher coverage than ours, r²SCAN+rVV10 failed our check. It missed them by 0.55 eV on average (23% of their mean), always binding too strongly, and changes between like cases by 0.14 eV (38%). The other methods' errors in the energies were 20% in rev-vdW-DF2, 8% in vdW-DF2 and 8% in RPBE. For CO and NO alone r²SCAN+rVV10's error was 51%, and it put CO on another site on 4 of 5 metals where it is measured on top. None of those adsorbates had Zn. Against the RPA on its own structures, on Cu, Ru, Mo and TiN, r²SCAN+rVV10 bound molecules more strongly by 0.42 eV on average (44%, in 38 cases), and atoms and radicals by 0.45 eV (12%, in 17). rev-vdW-DF2 did so by 21% and 13%. In 70 random cases, two searches that were at least as thorough as this one differed by over 0.05 eV in five (by up to 1.2 eV, or about 50%), and in a sixth only one of them found a minimum with the molecule whole. So a lower structure is missed in a few per cent or more. In 25 cases, 1.3 to 2 times the area moved the energy by 0.02 eV on average (1%), and 0.19 at most. On ten metallic faces two more held layers moved CO's and O's energies by 0.06 eV on average (2%), and by 0.13 at most.", "outcome": "No start stayed whole when DFT relaxed it, even one that began with no bond to the surface, so there is no value for the whole adsorbate. The rest is for the lowest product of those starts or of the same at other sites, which needn't be the lowest that there is.", "energy_of_that_product_eV": {"r²SCAN+rVV10": -2.7, "rev-vdW-DF2": -2.38, "vdW-DF2": -1.41}, "agreement": "The 3 functionals agree on the sign. They span 1.29 eV, or 48% of r²SCAN+rVV10's value.", "in_r²SCAN+rVV10": {"geometry": {"about": "A bond here is a distance within 0.4 Å of the sum of two covalent radii, or 0.3 Å with H.", "binding": "It is split into C2H5Zn (bonded to the surface's Ru) and C2H5 (bonded to the surface's Ru). Within the adsorbate 1 Zn–C bond opened.", "bonds_to_the_surface": {"adsorbate C (which had bonds to 1 C, 2 H and 1 Zn) to surface Ru": {"ang": [2.17, 2.36, 2.36], "bond_index_ICOBI": [0.5, 0.19, 0.19]}, "adsorbate Zn (which had bonds to 2 C) to surface Ru": {"ang": [2.64, 2.65, 2.68], "bond_index_ICOBI": [0.17, 0.18, 0.14]}, "adsorbate H (which had bonds to 1 C) to surface Ru": {"ang": [1.94, 1.95], "bond_index_ICOBI": [0.09, 0.09]}}, "height_of_its_lowest_C_over_the_outermost_Ru_ang": 1.73, "its_most_changed_bonds_free_and_adsorbed_ang": {"C–H": [[1.096, 1.155], [1.096, 1.155], [1.094, 1.096], [1.092, 1.094]], "Zn–C": [[1.93, 1.958]]}, "largest_move_in_the_slab_but_for_H_ang": {"Ru": 0.08}, "shortest_distance_to_its_periodic_images_ang": 6.83}, "rVV10's_term_within_the_whole_eV": -0.62, "bader_charges_e": {"net_on_the_adsorbate's_atoms": -0.12, "at_its_closest_bonds_before_and_after": {"adsorbate Zn (which had bonds to 2 C)": [0.78, 0.5], "adsorbate C (which had bonds to 1 C, 2 H and 1 Zn)": [-0.31, -0.32], "adsorbate H (which had bonds to 1 C)": [-0.03, -0.03], "surface Ru": [-0.06, 0.12]}}, "dipole_of_the_free_adsorbate_debye": 0.04, "work_function_clean_and_covered_eV": [5.15, 4.78], "d_band_centre_of_the_clean_site_from_the_fermi_level_eV": {"Ru": -1.58}, "other_relaxed_structures": [{"binding": "It is split into C2H5Zn (bonded to the surface's Ru) and C2H5 (bonded to the surface's Ru). Within the adsorbate 1 Zn–C bond opened.", "energy_from_the_same_zero_eV": -2.63}], "structure": {"about": "In Å, from the slab's nearest atom, with z along the outward normal.", "cell_ang": [[13.485, 0.0, 0.0], [-6.743, 11.678, 0.0], [0.0, 0.0, 30.0]], "adsorbate": ["Zn 4.07 3.90 2.13", "C 2.94 5.57 4.17", "C 3.78 4.31 4.02", "H 2.77 5.82 5.23", "H 3.41 6.43 3.70", "H 1.95 5.46 3.71", "H 3.31 3.44 4.50", "H 4.77 4.43 4.49", "C 0.86 2.05 2.98", "C 0.09 1.61 1.72", "H 0.98 3.13 3.00", "H 0.33 1.74 3.88", "H 1.86 1.60 2.99", "H -0.08 0.48 1.88", "H -0.97 2.03 1.88"], "nearest_atoms_of_the_slab": ["Ru 0.00 0.00 0.00", "Ru -1.36 2.35 0.00", "Ru 1.28 2.31 0.04", "Ru 5.40 4.68 -0.01", "Ru 4.03 2.33 -0.01", "Ru 2.66 4.67 -0.02", "Ru -2.75 -0.02 -0.02", "Ru 2.73 -0.01 -0.02", "Ru -0.01 4.71 -0.02", "Ru -1.37 -2.35 -0.02", "Ru -4.08 2.34 -0.02", "Ru 1.34 -2.35 -0.01", "Ru -2.72 4.69 -0.01", "Ru 6.71 2.34 -0.01", "Ru 4.03 7.00 -0.01"]}}, "as_the_other_functionals_relaxed_it": {"rev-vdW-DF2": {"lattice_longer_by_percent": 0.5, "bond_from_its_C_to_Ru_ang": 2.18}, "vdW-DF2": {"lattice_longer_by_percent": 3.6, "bond_from_its_C_to_Ru_ang": 2.24}}, "orbital_levels_from_the_vacuum_eV": {"about": "An empty level within 1.2 eV of the vacuum is left out.", "r²SCAN+rVV10": {"free_adsorbate": {"highest_filled": -5.64}}}, "runs_below": "They are those on the slab with its adsorbate, and any that ran out of memory. The references' had like inputs, and are left out with their warnings. The first steps were stopped after six on purpose, which the DFT code can call a failure.", "run_times": ["run in the DFT code that needed more memory, 15 runs: 34 to 463 s each on 8 vCPUs (AMD EPYC, Intel Xeon).", "relaxations with a learned potential, and not DFT (115 atoms): 42 s on one shared H100.", "search for poses with the learned potential PET-MAD-S 1.6.0 and D3 (115 atoms): 1,527 s on 16 vCPUs (AMD EPYC).", "r²SCAN+rVV10 first steps from several poses in the DFT code, 4 runs (115 atoms): 915 to 2,327 s each on 16 vCPUs (AMD EPYC, Intel Xeon).", "r²SCAN+rVV10 relaxation, 8 runs (115 atoms): 259 to 2,784 s each on 16 vCPUs (AMD EPYC, Intel Xeon).", "r²SCAN+rVV10 single point, 2 runs (115 atoms): 606 to 896 s each on 16 vCPUs (AMD EPYC).", "rev-vdW-DF2 relaxation (115 atoms): 1,072 s on 8 vCPUs (AMD EPYC).", "rev-vdW-DF2 single point (115 atoms): 128 s on 16 vCPUs (AMD EPYC).", "vdW-DF2 relaxation (115 atoms): 795 s on 16 vCPUs (AMD EPYC).", "vdW-DF2 single point (115 atoms): 232 s on 32 vCPUs (AMD EPYC)."]}